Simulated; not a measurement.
{"formula": "BaPtGe3", "space_group": "I4mm", "property": "phonon-limited electrical resistivity", "method": {"name": "Harmonic phonons and their coupling to the electrons by linear response in PBEsol, with spin–orbit coupling, and then the Boltzmann equation, whose result our own script scales to the converged plasma energy", "program": "dft", "known_error": "In our tests on 16 heavy metals it gave 0.6 to 1.3 times the measured resistivities, and typically 0.85 times."}, "notes": ["The mesh of phonons stands for a supercell 13 Å wide. The electrons' smearing of 0.4 eV, with which the phonons were calculated, can hide a weak charge-density wave. For the sums over the Fermi surface, the phonons and their coupling were interpolated onto a much denser mesh.", "The resistivity that is given without an axis is the inverse of the conductivity's mean over directions, the mean free path is a mean too, and the plasma energy a root mean square.", "In our tests on 19 superconductors, which were without spin–orbit coupling, λ in PBEsol missed the value inferred from experiment by a factor of 1.4 on average.", "It's in PBEsol since we don't run r²SCAN's linear response with spin–orbit coupling."], "caution": "Some of these results are doubtful; see the notes after them.", "values": {"resistivity_300K_microohm_cm": 21, "resistivity_by_axis_300K_microohm_cm": {"a": 19, "c": 27}, "resistivity_rise_300K_percent_per_K": 0.36, "resistivity_77K_microohm_cm": 3.5, "resistivity_of_8nm_wire_along_best_of_three_axes_300K_microohm_cm": 41, "current_weighted_mean_free_path_300K_nm": 9.4, "drude_lifetime_300K_fs": 12, "electronic_thermal_conductivity_by_wiedemann_franz_300K_W_per_m_K": 35, "plasma_energy_eV": 4.4, "plasma_energy_by_axis_eV": {"a": 4.6, "c": 3.9}, "root_mean_square_fermi_speed_1e6_m_per_s": 0.72, "states_of_both_spins_at_fermi_level_per_eV_per_atom": 0.3, "electron_phonon_coupling_lambda": 0.35, "transport_electron_phonon_coupling": 0.34, "phonon_energy_below_which_half_of_the_transport_coupling_lies_meV": 16, "phonon_energy_below_which_half_of_the_resistivity_at_77K_lies_meV": 12}, "structure": {"cell": {"a": 4.588, "c": 10.292}, "sites": [["Ba", "2a", 0, 0, 0], ["Pt", "2a", 0, 0, 0.3507], ["Ge", "2a", 0, 0, 0.5993], ["Ge", "4b", 0, 0.5, 0.2453]], "relaxed_in": "r²SCAN", "starting_structure": "a measured one from the Crystallography Open Database"}, "ground_state": {"method": "r²SCAN", "program": "dft", "energy_above_hull_meV_per_atom": 0, "magnetic_order": "none"}, "notes_on_the_results": {"notes": ["The values aren't for the structure given, but for the one to which it relaxes again in PBEsol without spin–orbit coupling, where its volume is 2.6% smaller.", "In μΩ cm, the resistivity is 1207 times the transport coupling, λ_tr, over the square of the plasma energy in eV, times 0.97 for how fully 300 K excites the phonons, and times 1.01 for the rest: the current favours the states that scatter least, and the bands change within kT of the Fermi level. The rise with temperature and the value at 77 K are by Ziman's formula, which at 77 K lay 10 to 80% above the full Boltzmann equation in our tests.", "The wire is a square one along a, the best of three directions at right angles, whose walls scatter every electron diffusely. Wires in other directions may differ: in our two tests on cubic metals, they gave up to 7% more in NiAl, and about twice as much in ReO₃.", "The mean free path isn't scaled to the converged plasma energy, and its convergence with the mesh for the Fermi surface wasn't checked. With an eighth of the points on the mesh for the Fermi surface, the resistivity comes out within 1%, and the wire's differs by under 1%. The full mesh's density of states is within 3% of the converged one. The phonons' own mesh wasn't refined. At q = (0.5, 0, 0.5) in the reciprocal axes of the cell that is given, where a distortion would double the primitive cell, the phonons are merely interpolated, so an instability there could be missed."]}, "run_times": {"this_property": ["PBEsol single point, 2 runs (5 atoms): 5 s (75 k-points) and 11 s (864 k-points) on 4 vCPUs (AMD EPYC).", "PBEsol relaxation (5 atoms, 400 k-points, 6 steps): 13 s on 4 vCPUs (AMD EPYC).", "PBEsol+SOC DFPT electron–phonon coupling with its ground state, Boltzmann resistivity and Eliashberg equations (5 atoms, 432 k-points, 16-point q-mesh, 8,192-point fine k- and q-mesh): 1.8 h on 60 vCPUs (Intel Xeon).", "Together these used 110 vCPU-hours."]}}